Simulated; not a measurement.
{"material": "amorphous B₅₃H₄₇ at 1.200 g/cm³", "family": "covalent amorphous films", "design": {"base": "B", "second": "H", "second_percent": 47, "third": null, "third_percent": 0, "fourth": null, "fourth_percent": 0, "packing": 67}, "method": "VASP, version 6.6.1. Learned potentials (NEP89, and with Si also a NEP fitted to PBEsol) cool six melts of 100 to 155 atoms at the design's density, with springs that keep H₂, N₂ and O₂ from forming, and with Si also keep O from bonding to C or H. Each melt is cooled at four rates, and PET-MAD anneals the lowest in energy of those with no crystallites or stacked layers, so a design can end amorphous only because it was cooled faster. r²SCAN+rVV10 (PAW, one k-point) relaxes each glass's atoms at 0 K, and gives its stresses under strains of 1.5%, in which the potential proposes how the ions follow. Directions in which it slides are pinned, which can raise a modulus and lower κ, and a cell over 1.6 times as stiff as the median is left out. On four cells, r²SCAN gives the spectrum of independent electrons, whose empty bands are raised by HSE06's shift, and a finite field gives ε∞ and the Born charges, for κ. Where those miss their sum rule by over 0.015 e an atom the field is run again, and one that stays over 0.1 is left out. The index is from that ε∞, with the spectrum's dispersion. A cell has no ε∞ where its r²SCAN gap at the field's one k-point is under 0.25 eV, or where ε∞ differs by over 1.4 times between axes, is over 20, or lies far above its own spectrum's sum. Each cell's numbers of atoms are rounded so that it has an even number of electrons. The random starts are fixed, so a design always gives the same cells, and designs a point or two apart often share some.", "check_against_measurements": {"summary": "Against measurements on deposited films, at their measured densities, this method's mean error, and its root-mean-square error in a change, were: Young's modulus 15% high and 31% (9 cases, and 4 with no value); index 31% high and 76% (10 cases, and 7 with no value); dielectric constant κ 4% low and 23% (13 cases, and 1 with no value). Over amorphous materials of all sorts, they were 1% high and 2% for 50 bond lengths, and 1% high and 13% for 53 coordination numbers. The index did no better than predicting no change. No formation energy or thermal conductivity was compared.", "properties": {"Young's modulus": {"bar": "missed, with an error in a change of 31%, against a bar of 22% and 143% for predicting no change", "least_change_taken_as_resolved": "37%"}, "dielectric constant κ": {"bar": "missed, with an error in a change of 23%, against a bar of 15% and 40% for predicting no change", "least_change_taken_as_resolved": "27%"}, "mean bond length": {"bar": "missed, with an error in a change of 2.7% among films, against a bar of 2% and 22% for predicting no change", "least_change_taken_as_resolved": "4%"}, "mean coordination number": {"bar": "missed, with an error in a change of 13% (15% among films), against a bar of 10% and 69% for predicting no change", "least_change_taken_as_resolved": "17%"}}, "failed": {"refractive index": "an error in a change of 76%, against a bar of 3.5% and 18% for predicting no change"}}, "no_result": "Too few cells gave a relaxed glass. At this density 6 of the 6 melts ended with a large hole, or with no network that runs through the cell in all three directions, and are left out.", "run_times": ["melt and quenches on learned NEPs in LAMMPS, and an anneal on PET-MAD-S 1.6, 6 runs (148 to 150 atoms): 4,999 to 9,739 s each on 4 vCPUs (AMD EPYC, Intel Xeon)."]}